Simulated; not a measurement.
{"formula": "LiPtInO4", "space_group": "Imma", "property": "refractive index and optical absorption", "method": {"name": "r²SCAN by independent particles, moved to HSE06's gap, without excitons, local fields, phonons or spin–orbit coupling", "program": "dft", "known_error": "In our tests on 54 crystals with direct gaps over 1.2 eV, it missed the refractive index measured below the gap by 3% on average, while Abbe numbers were about a quarter too high, and absorption near the edge was often only half the measured."}, "notes": ["If p, d or f levels of Pt form a band edge, spin–orbit coupling mixes them, which can brighten a weak or forbidden transition, though not one that parity forbids, and can shrink the spread between polarisations.", "If this gap lies between the filled and the empty d levels of Pt, excitations within that shell can absorb light far below it.", "The onsets share the error of HSE06's gap. We have no test on such crystals, and in our tests on nine compounds of Pd, Pt or Ir without moments, none an oxide, fluoride or chloride, HSE06 missed the measured gap by 0.3 eV on average, either way.", "Coordinates of k are in the reciprocal axes of the conventional cell.", "The remaining notes are on the crystal's structure and ground state.", "The gap of an oxide of Zn, Cd, In or tetravalent Sn in r²SCAN is often half the real one."], "structure": {"cell": {"a": 6.157, "b": 6.366, "c": 8.849}, "sites": [["Li", "4e", 0, 0.25, 0.5984], ["Pt", "4c", 0.25, 0.25, 0.25], ["In", "4a", 0, 0, 0], ["O", "8h", 0, 0.04, 0.2475], ["O", "8i", 0.2357, 0.25, 0.0203]], "relaxed_in": "r²SCAN", "starting_structure": "a calculated one from the Alexandria database"}, "values": {"refractive_index_at_long_wavelengths": 2.09, "electronic_permittivity": 4.38, "refractive_index_at_589_nm": 2.15, "refractive_index_at_589_nm_by_polarisation": {"along a": 2.24, "along b": 2.08, "along c": 2.14}, "birefringence_at_long_wavelengths": 0.14, "birefringence_at_589_nm": 0.157, "abbe_number": 25, "onset_of_direct_absorption_at_1_per_μm_eV": 4.15, "onset_above_band_gap_eV": 0.83, "onset_of_direct_absorption_at_10_per_μm_eV": 4.66, "direct_absorption_at_589_nm_per_μm": 0, "efficiency_of_an_ideal_solar_cell_0.5_μm_thick_by_direct_absorption_percent": 0.0}, "ground_state": {"method": "r²SCAN", "program": "dft", "energy_above_hull_meV_per_atom": 47, "magnetic_order": "none"}, "notes_on_the_results": {"notes": ["Every transition is moved up by 1.33 eV, which makes the least direct gap 3.39 eV, as in HSE06. The band gap in HSE06 is 3.32 eV, and without phonons nothing is absorbed between the two.", "The transition across r²SCAN's least direct gap, at the zone-boundary point k = (0, 0, 1), is forbidden or nearly so: its Kane energy 2|p|²/m is under 0.01 eV. The first transition at that point whose mean Kane energy is 1 eV or more lies 2.12 eV higher.", "Direct absorption that is under 1 per μm, but can still matter in a thick piece, begins at the least direct gap of 3.39 eV.", "Some polarisation reaches 1 per μm at 4.04 eV, and at 4.20 eV all of them do, a spread of 0.16 eV. By axis, it is first reached at 4.20 eV along a, 4.17 eV along b and 4.04 eV along c.", "Up to 10 eV, the mean ε₂, smoothed by 0.1 eV, has a peak of 7.9 at 7.4 eV.", "Spin–orbit coupling, which is left out, widens the band gap by 0.07 eV, but hardly changes the least direct one."]}, "run_times": {"this_property": ["HSE06 single point with band energies (14 atoms, 4×4×4 k-mesh, bands at 1 k-point): 16 s on 16 vCPUs (AMD EPYC).", "r²SCAN single point with independent-particle optics (14 atoms, 5×5×5 k-mesh, 108 bands, k·p interpolation between the k-points): 60 s on 4 vCPUs (Intel Xeon).", "r²SCAN single point with independent-particle optics (14 atoms, 5×5×5 k-mesh, 1 k-point for the optics, 30 empty bands): 16 s on 4 vCPUs (Intel Xeon).", "Together these used 9.3 vCPU-minutes."]}}